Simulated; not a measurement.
{"formula": "Cu2AsCl6", "space_group": "C2/c", "property": "electric field gradients and quadrupole couplings", "method": {"name": "r²SCAN+U+rVV10 (U = 3 eV on Cu)", "program": "dft", "known_error": "In our tests on 74 crystals, none a known magnet or with a U, 83 quadrupole couplings lay typically 10% from the measured ones, but small ones can be far off, and in four salts with nearly degenerate d orbitals Fe's Mössbauer splittings were mostly 1.6 to 3 times too large."}, "notes": ["The gradients are for atoms at rest. Vzz is the tensor's principal value of largest size. A coupling is the size of eQVzz/h, for the isotope's tabulated quadrupole moment Q (Stone, IAEA, INDC(NDS)-0833, 2021). A site's number counts its element's sites in the structure's order.", "The gradients are those of the magnetic state, whose order, uneven filling of the orbitals or slight distortion can give a site a gradient or an asymmetry that the structure's symmetry forbids. Where it makes a site's atoms differ, the largest is given. An NQR line leaves out the hyperfine field of that order, which would split it.", "The remaining notes are on the crystal's structure and ground state.", "r²SCAN+U+rVV10 can choose the wrong magnetic order, or give one to a crystal that really has none."], "caution": "Some of these results are doubtful; see the notes after them.", "values": {"sites": {"Cu": {"Vzz_1e21_V_per_m2": -4.95, "asymmetry": 0.23, "Vzz_axis": "at 56° to its shortest bond (to Cl)", "isotope": "63Cu", "quadrupole_coupling_size_MHz": 26.3, "highest_NQR_line_MHz": 13.3}, "As": {"Vzz_1e21_V_per_m2": -11.9, "asymmetry": 0.61, "isotope": "75As", "quadrupole_coupling_size_MHz": 89.7, "highest_NQR_line_MHz": 47.5}, "Cl1": {"Vzz_1e21_V_per_m2": 23.8, "asymmetry": 0.2, "isotope": "35Cl", "quadrupole_coupling_size_MHz": 47.1, "highest_NQR_line_MHz": 23.7}, "Cl2": {"Vzz_1e21_V_per_m2": -10.6, "asymmetry": 0.92, "isotope": "35Cl", "quadrupole_coupling_size_MHz": 21.0, "highest_NQR_line_MHz": 11.9}, "Cl3": {"Vzz_1e21_V_per_m2": 12.7, "asymmetry": 0.8, "isotope": "35Cl", "quadrupole_coupling_size_MHz": 25.1, "highest_NQR_line_MHz": 13.8}}}, "structure": {"cell": {"a": 12.594, "b": 11.205, "c": 6.337, "beta": 107.2}, "sites": [["Cu", "8f", 0.203, 0.0711, 0.4053], ["As", "4e", 0, 0.3823, 0.25], ["Cl", "8f", 0.1108, 0.2546, 0.1523], ["Cl", "8f", 0.1291, 0.398, 0.6429], ["Cl", "8f", 0.1228, -0.0732, 1.1653]], "relaxed_in": "r²SCAN+U+rVV10 (U = 3 eV on Cu)", "starting_structure": "a calculated one from the Alexandria database"}, "ground_state": {"method": "r²SCAN+U+rVV10", "program": "dft", "energy_above_hull_meV_per_atom": 91, "magnetic_order": "ferromagnetic", "kind_of_order_is_decided_in_this_method": false}, "notes_on_the_results": {"notes": ["By Löwdin's projections, Cu's d orbitals hold 9.65 electrons, and dxy + dx²−y² − (dxz + dyz)/2 − dz² is −0.19, with z along the axis of Vzz. These counts move charge from anions to cations, so they compare only between sites with like neighbours, and to about 0.03 electron. A positive imbalance makes Vzz more positive, but uneven p orbitals, which aren't counted, often outweigh it.", "At As, Cl1, Cl2 and Cl3, a coarser mesh of k-points may change the gradient by up to a quarter, or by 0.04 × 10²¹ V/m² where it is small.", "Where the asymmetry is near 1, Vzz's sign and axis say little.", "The remaining notes are on the crystal's structure and ground state.", "The crystal's relaxation moved far from the starting structure.", "The crystal's strongest bonds, judged by their lengths, formed chains before its relaxation, and now form a three-dimensional network.", "The magnetic order is undecided, since the lowest states are too close to rank with confidence.", "The electrons with a U may settle in several states, and this is the lowest that a search found in this cell.", "The crystal comes out as a metal with its U, which suits insulators: a U favours moments, and an order of charges or orbitals that would open a gap can be missed."]}, "run_times": {"this_property": ["r²SCAN+U+rVV10 single point with electric field gradients, 2 runs (18 atoms, spin-polarised): 2.4 min (224 k-points) and 2.8 min (490 k-points) on 16 vCPUs (Intel Xeon).", "r²SCAN+U+rVV10 single point (18 atoms, 224 k-points, spin-polarised): 2.1 min on 16 vCPUs (Intel Xeon).", "Together these used 1.9 vCPU-hours."]}}